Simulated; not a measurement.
{"formula": "Cr2O(PO4)", "space_group": "C2/c", "property": "orbital make-up of the electronic states", "method": {"name": "r²SCAN+U (U = 1 eV on Cr), with Löwdin's projections of the states", "program": "our DFT code", "known_error": "In our tests on eleven compounds of Cr to Ni, VASP's U, which acts on other orbitals than our DFT code's, gave the d states 1 to 9 points more of the valence edge, in one made the lowest empty state another band's, and moved the d states' centre up by up to 0.4 eV and the anion's p down by up to 0.6 in the five where those were compared, while another choice of orbitals often changes a share by 10 to 60% of itself."}, "notes": ["Our DFT code projects the states on free atoms' orbitals, made orthogonal by Löwdin's method, and our own script averages over energy, so counts and shares are approximate.", "A shell's centre is the mean energy of the middle 80% of its filled states, over all its element's atoms, and its marks are the means around their 10% and 90% points. Its count includes its share of the bonds, so a formally empty shell has one too.", "What a shell has below the lowest energy that is counted, as in the 2s bands of N, O and F, is left out, so its count can be short.", "Energies are from the valence-band top, and states are counted down to −12 eV. A shell may have gaps between its marks, so its centre is a mean and needn't be a level. Weight in a distant band can pull a mark far out, and the centre too.", "The U lowers the filled states of the shell that it acts on and raises the empty ones, so these figures depend on its size.", "The shares of the highest filled and the lowest empty state are means over any states that are degenerate with them. Those within 0.3 eV can differ, since a flatter band nearby can outweigh that state.", "The rest of the states lies in shells that aren't named, such as most elements' outer s, or in no orbital, as between the atoms. Most metals' empty p shells aren't projected on, so their neighbours' counts and shares take in part of that weight.", "The remaining notes are on the crystal's structure and ground state.", "In our tests on oxides, the gap in r²SCAN with a U missed measured ones by 0.5 eV on average, and was about as often too wide as too narrow.", "r²SCAN+U can choose the wrong magnetic order, or give one to a crystal that really has none."], "caution": "The crystal's structure or ground state is in some doubt; see the notes after the results.", "values": {"filled_shells": {"Cr 3d": {"electrons_per_atom": 4.2, "centre_eV": -3.01, "lower_mark_eV": -7.1, "upper_mark_eV": -0.6}, "P 3p": {"electrons_per_atom": 1.0, "centre_eV": -8.28, "lower_mark_eV": -9.4, "upper_mark_eV": -4.8}, "O 2p": {"electrons_per_atom": 5.1, "centre_eV": -5.76, "lower_mark_eV": -9.4, "upper_mark_eV": -3.4}}, "shares_within_0.3_eV_of_the_valence_band_top_percent": {"Cr 3d": 77, "O 2p": 14, "P 3p": 1, "the rest": 8}, "shares_within_0.3_eV_of_the_conduction_band_bottom_percent": {"Cr 3d": 73, "O 2p": 13, "P 3p": 2, "the rest": 12}, "shares_of_the_highest_filled_state_percent": {"Cr 3d": 76, "O 2p": 15, "the rest": 9}, "shares_of_the_lowest_empty_state_percent": {"Cr 3d": 73, "O 2p": 11, "P 3p": 2, "the rest": 14}}, "structure": {"cell": {"a": 7.382, "b": 8.049, "c": 6.98, "beta": 120.32}, "sites": [["Cr", "4a", 0, 0, 0], ["Cr", "4c", 0.25, 0.25, 0], ["P", "4e", 0, 0.4021, 0.25], ["O", "4e", 0, 0.8639, 0.25], ["O", "8f", 0.0472, 0.2906, 0.1046], ["O", "8f", 0.1902, 0.4807, 0.8785]], "relaxed_in": "r²SCAN+U (U = 1 eV on Cr)", "starting_structure": "a calculated one from the Materials Project"}, "ground_state": {"method": "r²SCAN+U", "program": "our DFT code", "energy_above_hull_meV_per_atom": 40, "magnetic_order": "antiferromagnetic"}, "notes_on_the_results": {"notes": ["The remaining notes are on the crystal's structure and ground state.", "The electrons with a U may settle in several states, and this is the lowest that a search found in this cell."]}, "run_times": {"this_property": ["Our DFT code, r²SCAN+U single point with density of states (16 atoms, 100 k-points, 1,089-point k-mesh for the density of states, spin-polarised): 1.9 min on 16 vCPUs (AMD EPYC)."]}}